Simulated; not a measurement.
{"film": "amorphous In–Ga–Sn–Zn oxide (In:Ga:Sn:Zn = 2:1:1:2)", "defect": "one added H", "series": "Added H atoms in amorphous In–Ga–Sn–Zn oxide (In:Ga:Sn:Zn = 2:1:1:2), from site to site", "method": "Plane-wave PAW DFT in our DFT code, at the one k-point (¼, ¼, ¼) and at the film's own fixed lattice. r²SCAN found the structures, with the middle of a smooth cutoff at 330 eV in the searches and then at 540 eV. HSE06, DD-PBE0 and HISS are single points at those structures, at 510 eV. DD-PBE0 has 1/ε∞ = 0.259 of exact exchange, by the film's calculated ε∞, and HISS is a double range-separated hybrid. An even number of electrons was relaxed without spin, and then tested for a lower magnetic state in r²SCAN, but in the hybrids only at saddles with a narrow gap. \"HSE06, relaxed\" is no single point, but has each structure converged again in HSE06. At each charge DFT relaxed starting structures about the site, and for a full shell that stayed there a learned potential proposed more. The lowest form at the site was taken, which needn't be the lowest in the cell. Where hops were searched, it then settled, step by step, into any lower minimum that it reaches with its electrons kept, either over less than 0.2 eV or, if that minimum is no hop away, by a way no higher than its lowest hop. Values are for the settled form unless they say otherwise. H was searched throughout one sphere, of radius 3.5 Å about an O, so its forms lie at different places. At +1 it's a hydroxyl. At −1 it was searched as H⁻ on metal, and separately as a hydroxyl beside two electrons that metals trap within 4.2 Å of the H, and a level takes the lower of those in each method unless it says otherwise. That second search mostly began by drawing two metals together as the O between them made way, or by making room for a lone pair on any Sn, Sb or Ge. It had no learned potential, hops or settling, so how fast its form arises is unknown, and charge 0 wasn't started from it. A formation energy has the Fermi level at the conduction edge, counts O from ½O₂ and H from ½H₂ at rest, and has Kumagai and Oba's correction for a charge's images. A level (q/q′) is the Fermi level at which those charges tie. Levels are counted from the same method's conduction edge in the perfect cell, with its atoms at rest, so a negative one is in the gap and a positive one in the band. That edge is at Γ, from a 2×2×2 mesh. Electrons that spread over more than a quarter of the atoms are the band's, and give no value. Atoms' shares and charges, lengths and harmonic wavenumbers are r²SCAN's. A free energy adds the ideal gas and three modes for each atom that comes or goes, and no other change in the film's vibrations or edges. To see whether the glass itself had relaxed, each full shell's form was undone, with any missing O put back in the best of up to 25 holes. A form one hop away wasn't, and may include such a gain. It's the end of one of the lowest few hops, and others may end lower. A metal counts as bonded to O and to H within 2.65 and 2.45 Å for In, 2.35 and 2.2 Å for Ga, 2.6 and 2.35 Å for Sn and 2.5 and 2.25 Å for Zn. A bond to O is broken or made if it passes that by 0.15 Å on both sides. Coordinates are in Å from the O, the vacant site, the H or the middle of two H.", "film's_making": "The film is modelled by 6 cubic and periodic cells of 145 atoms, with no surface and no hydrogen of their own. They're fully oxidised (In at +3, Ga at +3, Sn at +4, Zn at +2), so no cation dopes them, and they have no carriers. A learned potential cooled each from a melt, at 30 K/ps from 1,900 to 700 K, at no pressure. Its cations began mixed at random, and cells so small can't show whether they would separate. 1 more of this film's cells was dropped for beginning to crystallise. r²SCAN relaxed the cells to zero pressure, though a cube keeps a shear stress, mostly of 1 to 2 GPa, and aged them: it put a vacancy (neutral, and +2) or a proton at each O, or a hydride beside each metal atom, relaxed, undid that and relaxed again, and kept forms that were over 0.04 eV lower with no O–O or metal–metal bond. A wider search can still find lower ones. A sputtered or ALD film isn't made so, and its structure may differ.", "known_errors": "A random sample of defects was repeated, across some tens of amorphous oxides of In or Sn with various other cations. At the same structures, 34 r²SCAN levels differed in VASP by 0.03 eV, and 70 formation energies by 0.05 (root mean squares; 2 and 4% of the gap). From each method's conduction edge, 136 levels lay on average 0.53 eV higher in r²SCAN than in the RPA with G₀W₀'s edge, and 0.38 higher in HSE06 (20 and 14% of G₀W₀'s gap). DD-PBE0's and HISS's differed from the RPA's by 2 and 4% of it (root mean squares), though their gaps are 19 and 23% wider. None of those was a one-electron level, or that of a hydroxyl's own search. At 16 sites in ten oxides with other cations than In, Ga and Zn, about 50% more starts were added to r²SCAN's search for a hydroxyl at −1. Fourteen kept their energy within 0.05 eV. One came out 0.09 eV higher, and one 0.74 lower, which lowers its level by about a third of r²SCAN's gap. The following tests are of the same methods in amorphous In–Ga–Zn oxides. At 34 sites r²SCAN's search was repeated with twice the effort and another seed. Of their 60 forms, 49 kept their energy within 0.05 eV. Seven came out lower, by up to 0.4 eV (about 30% of r²SCAN's gap), and four higher, by up to 0.75. Forms in five compositions were relaxed again in cells eight times as large, in r²SCAN at the lower cutoff and with no new search. Some bare vacancies then gave their electrons to the band, and fell by 0.4 to 1.5 eV (30% of r²SCAN's gap or more), so the small cell can hold forms that a film wouldn't. They were all three neutral ones whose filled level lay within 0.3 eV of the conduction edge, three of 13 from there to 0.7, and seven of nine at +1 within 0.6, but none of 13 deeper forms. With electrons kept at the defect, 39 levels moved by 0.05 eV (root mean square; 4% of that gap), and 81 formation energies by 0.06, but 20 others, in which more than five atoms move over 0.5 Å, by 0.18 (15%). Those tests were made before the hydroxyl was searched at −1. With about twice the starts its energy stayed within 0.05 eV at 17 of 24 sites, fell at six, by up to 0.3 eV (about 25% of r²SCAN's gap), and rose at one, by 0.4. A site then also starts from the whole cell's other minima, which lowered about one in eight, by a median of 0.3 eV and up to 1.2. Others may be missed by as much. In cells eight times as large, 20 forms with two electrons trapped beside one H were relaxed again too. Five of the nine whose filled level lay over r²SCAN's conduction edge or within 0.3 eV of it gave them to the band, but none of 11 deeper ones. With their electrons kept, their levels moved by 0.05 eV (root mean square; 3% of r²SCAN's gap). With the hydroxyl, 13 r²SCAN levels differed in VASP by 0.02 eV (2% of the gap), and 11 lay on average 0.57 eV over the RPA's, HSE06's 0.36 over, DD-PBE0's 0.04 under and HISS's 0.06 over (19, 12, 1 and 2% of G₀W₀'s gap). The correction for images puts its whole charge at the H, which by a model of two point charges lowers its level by about 0.02 eV.", "lab_check": "Nothing that this method gives for defects in this film has been checked against measurements. Against six measured amorphous oxides with Sn or Mg, HSE06's gaps were on average 31% too narrow, and HISS's and DD-PBE0's 12 and 15% off (root mean squares). What follows is of the same method in oxides of In, Ga and Zn alone. We found no measured thermodynamic level or formation energy of this defect in an amorphous film, so those and their trends with composition are unchecked. r²SCAN and HSE06 make H a shallow donor in crystalline ZnO, In₂O₃ and β-Ga₂O₃, as H or muonium is observed to be, while DD-PBE0 and HISS put its (+1/−1) level 0.3 eV under β-Ga₂O₃'s conduction edge. In dense amorphous InGaZnO₄ each method makes the lowest H⁺ stabler than the lowest H⁻ up to the conduction edge, in all eight cells, and in HSE06 no neutral atom was stable at any of 58 sites, as measured carriers and muons imply. A hydroxyl beside two trapped electrons, which was searched after that check, is stabler than the cell's lowest H⁺ at the edge in one of them in DD-PBE0 and HISS, and in none in r²SCAN or HSE06. With no bar set, H⁻'s filled level there (at the 50 or so sites where it stood out from the valence band) was on average 27% shallower in HSE06 than a measured state that grows with H but may be OH's, and 3 to 6% deeper in HISS and DD-PBE0. Five of hydrogen's harmonic wavenumbers in crystalline ZnO and In₂O₃ were 5.3% from measured ones in r²SCAN (root mean square, with the stretches' anharmonicity taken out), which just misses our bar of 5%. HSE06's gap of amorphous InGaZnO₄ is 21% under measured ones, and DD-PBE0's and HISS's are 8 to 9% over.", "cell": {"atoms": "In20 Ga10 Sn10 Zn20 O85", "side_Å": 12.19, "film's_density_g/cm³": 6.36}, "site": "cell 3, site 72, an O that was chosen at random, apart from its cell's others", "cell's_gap_eV": {"r²SCAN": 1.31, "HSE06": 2.4, "DD-PBE0": 3.19, "HISS": 3.33, "HSE06, relaxed": 2.49}, "calculated_static_permittivity_in_the_correction": 14.9, "charges": [{"charge": "+1", "starting_structures": "55, of which 9 went to another place or bonding", "hydrogen_is": "a hydroxyl", "hydrogen": [{"nearest_O_Å": 0.992, "next_O_Å": 1.69, "between_those_O_Å": 2.64, "nearest_O's_metals": "Zn at 2.13 Å (5 O), Sn at 2.17 Å (6 O), In at 2.21 Å (5 O)", "Bader_charge_e": 0.61}], "from_the_chosen_site_Å": 3.37, "film's_change": {"furthest_move": "In by 0.39 Å"}, "atoms_within_3.5_Å_xyz": "H 0.00 0.00 0.00; O 0.02 -0.57 -0.81; O -0.62 0.98 1.23; O 1.83 -0.80 1.13; In -2.13 -0.94 -0.44; Zn 0.87 0.95 -2.03; O 1.40 2.01 -0.42; Sn 1.27 1.61 1.62; Sn 1.82 -1.77 -0.90; Zn 0.21 -2.09 1.76; O -1.62 -1.94 1.40; O 2.57 -0.17 -1.88; O 0.85 -3.20 0.26; O -2.61 0.00 -2.14; Sn -2.39 1.93 1.46", "H's_wavenumbers_cm⁻¹": [3193, 1145, 915], "formation_energy_eV": {"r²SCAN": -0.88, "HSE06": -0.75, "DD-PBE0": -0.41, "HISS": -0.38, "HSE06, relaxed": -0.73}, "of_which_the_images'_correction_in_r²SCAN_eV": 0.11, "a_lower_form_one_hop_away": {"hop": "the proton moves to another O", "barrier_in_r²SCAN_eV": 0.77, "formation_energy_eV": {"r²SCAN": -1.03, "HSE06": -0.94, "DD-PBE0": -0.6, "HISS": -0.64, "HSE06, relaxed": -0.9}}, "to_add_for_a_free_energy_eV": {"for its H, against 0.05 bar of H₂": {"100 °C": 0.44}}}, {"charge": "0", "searched_without": "any start from the hydroxyl beside trapped electrons, which with one electron may be a form too, and the lowest", "starting_structures": "2, of which 1 trapped their charge elsewhere in the film and 1 gave electrons to the conduction band", "no_form": "r²SCAN found none here, and the hybrids weren't tried."}, {"charge": "−1", "searched_as": "H⁻ on metal", "starting_structures": "45, of which 8 went to another place or bonding and 14 gave electrons to the conduction band", "hydrogen_is": "H on metal", "hydrogen": [{"nearest_O_Å": 2.492, "its_metals": "Sn at 1.78 Å (5 O), Sn at 1.92 Å (5 O)", "Bader_charge_e": -0.45}], "from_the_chosen_site_Å": 2.92, "film's_change": {"furthest_move": "O by 1.24 Å", "move_over_0.5_Å": "6 O, 3 Zn and 1 Sn", "bonds_broken": "1 Ga–O, 1 Sn–O and 3 Zn–O", "bonds_made": "2 Sn–O and 4 Zn–O"}, "atoms_within_3.5_Å_xyz": "H 0.00 0.00 0.00; Sn 0.37 0.06 1.74; Sn -1.02 -0.94 -1.34; O 0.72 -1.96 -1.35; O -0.30 0.68 -2.39; O -1.57 0.60 2.00; O 0.43 2.27 1.35; O 2.30 -0.53 1.28; O -2.58 0.27 -1.06; O -1.90 -2.16 0.14; O 0.35 -1.93 2.23; Zn 0.65 3.02 -0.46; Zn -2.59 -1.00 1.60; O -1.38 2.96 -0.63; Sn -1.76 2.58 1.41; Zn -1.99 1.81 -2.18", "H's_wavenumbers_cm⁻¹": [1855, 799, 750], "formation_energy_eV": {"r²SCAN": 0.7, "HSE06": 0.48, "DD-PBE0": 0.11, "HISS": -0.11, "HSE06, relaxed": 0.43}, "of_which_the_images'_correction_in_r²SCAN_eV": 0.05}, {"charge": "−1", "searched_as": "a hydroxyl beside two trapped electrons", "starting_structures": "122, of which 10 went to another place or bonding, 58 gave electrons to the conduction band and 5 trapped their charge elsewhere in the film", "hydrogen_is": "a hydroxyl", "hydrogen": [{"nearest_O_Å": 0.972, "next_O_Å": 1.96, "between_those_O_Å": 2.66, "nearest_O's_metals": "Sn at 2.11 Å (6 O), Sn at 2.39 Å (6 O)", "Bader_charge_e": 0.59}], "trapped_electrons": {"of_the_highest_filled_level": "Sn with 3 O has 32% (and gains 1.12 e)"}, "from_the_chosen_site_Å": 3.47, "film's_change": {"furthest_move": "O by 1.74 Å", "move_over_0.5_Å": "14 O, 4 Zn, 2 Sn, 2 Ga and 1 In", "bonds_broken": "1 In–O, 1 Ga–O, 4 Sn–O and 6 Zn–O", "bonds_made": "4 In–O, 1 Ga–O, 2 Sn–O and 6 Zn–O"}, "atoms_within_3.5_Å_xyz": "H 0.00 0.00 0.00; O -0.97 0.04 0.08; O 1.29 -0.40 1.42; Sn -0.78 -0.49 2.40; Sn -1.91 -0.63 -1.68; O 2.22 -0.08 -1.59; O -0.40 -1.94 -2.25; Sn 2.95 0.48 0.32; O -0.44 -2.36 1.83; Ga 1.42 -2.30 1.63; O -0.59 1.41 2.79; O -1.25 0.84 -3.01; Zn 0.77 2.57 2.11; Zn 0.08 -3.33 -0.90", "H's_wavenumbers_cm⁻¹": [3620, 935, 579], "trapped_electrons'_Kohn–Sham_level_eV": {"r²SCAN": -0.83, "HSE06": -1.54, "DD-PBE0": -2.28, "HISS": -2.19}, "formation_energy_eV": {"r²SCAN": -0.12, "HSE06": -0.36, "DD-PBE0": -0.72, "HISS": -0.9}, "of_which_the_images'_correction_in_r²SCAN_eV": 0.02, "relaxed_at_+1,_in_r²SCAN_at_the_lower_cutoff": {"over_the_form_given_at_+1_eV": 0.72, "film's_furthest_atom_from_its_first_place_Å": 1.8}}], "level_(+1/−1)_from_the_conduction_edge_eV": {"r²SCAN": 0.38, "HSE06": 0.19, "DD-PBE0": -0.16, "HISS": -0.26}, "that_level_with_each_form_at_−1_eV": {"searched as H⁻ on metal": {"r²SCAN": 0.79, "HSE06": 0.61, "DD-PBE0": 0.26, "HISS": 0.13, "HSE06, relaxed": 0.58}, "searched as a hydroxyl beside two trapped electrons": {"r²SCAN": 0.38, "HSE06": 0.19, "DD-PBE0": -0.16, "HISS": -0.26}}, "that_level_with_the_lower_forms_one_hop_away_eV": {"r²SCAN": 0.45, "HSE06": 0.29, "DD-PBE0": -0.06, "HISS": -0.13}, "stable_charge_at_the_conduction_edge,_before_any_hop": {"r²SCAN": "+1", "HSE06": "+1", "DD-PBE0": "−1", "HISS": "−1"}, "those_methods_agree_on_it": false, "notes": ["In the first form at −1, the film doesn't go back once the defect is undone, but in r²SCAN stays 0.27 eV over where it began.", "In the second form at −1, relaxing in HSE06 led to another structure, with a move of 0.6 Å, so that has no value.", "In the second form at −1, the film doesn't go back once the defect is undone, but in r²SCAN stays 0.36 eV over where it began."], "note_on_the_runs": "A run of rough relaxations has up to four, with the time of all and the steps of the longest.", "run_times": ["rough r²SCAN relaxations of a search, in our DFT code, 64 runs (145 to 146 atoms): 56 to 2,338 s each on 4 vCPUs (AMD EPYC, Intel Xeon).", "relaxations with a learned potential, and not DFT, 2 runs (146 atoms): 5 to 6 s each on one shared H100.", "r²SCAN relaxation and single point, in our DFT code, 6 runs (145 to 146 atoms): 116 to 635 s each on 8 vCPUs (AMD EPYC, Intel Xeon).", "single points in HSE06, DD-PBE0, HISS, with the search for lower states, in our DFT code, 4 runs (145 to 146 atoms): 37 to 52 s each on one H100.", "HSE06 relaxation and single point, in our DFT code, 4 runs (145 to 146 atoms): 22 to 28 s each on one H100.", "r²SCAN force constants by finite differences, in our DFT code, 3 runs (146 atoms): 159 to 554 s each on 8 vCPUs (AMD EPYC, Intel Xeon).", "the molecule H₂ in each method, in our DFT code (2 atoms): 61 s on one H200.", "single points in r²SCAN, HSE06, DD-PBE0, HISS, with the search for lower states, in our DFT code (145 atoms): 113 s on one H100.", "single points in HSE06, with the search for lower states, in our DFT code (145 atoms): 32 s on one H100."]}